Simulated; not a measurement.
{"formula": "LaNi3P2", "space_group": "C2/m", "property": "orbital make-up of the electronic states", "method": {"name": "r²SCAN, with Löwdin's projections of the states", "program": "our DFT code", "known_error": "In our tests on 61 crystals, our DFT code and VASP agreed within 0.05 eV on a centre and 1 point on a share nine times in ten, but another choice of orbitals often changes a share by 10 to 60% of itself, and typically moves a centre by 0.1 eV, or by 0.3 for an early metal's d and 0.7 for a metal's p."}, "notes": ["Our DFT code projects the states on free atoms' orbitals, made orthogonal by Löwdin's method, and our own script averages over energy, so counts and shares are approximate.", "A shell's centre is the mean energy of the middle 80% of its filled states, over all its element's atoms, and its marks are the means around their 10% and 90% points. Its count includes its share of the bonds, so a formally empty shell has one too.", "Energies are from the Fermi level, and states are counted down to −12 eV, or −17 for La 5d and P 3p. A shell may have gaps between its marks, so its centre is a mean and needn't be a level. Weight in a distant band can pull a mark far out, and the centre too.", "Densities of states are of both spins, and are converged to about 5%, except beside narrow peaks and in dips. Those at the Fermi level are averaged over about 0.1 eV, so beside a steep edge they take in its tail.", "The rest of the states lies in shells that aren't named, such as most elements' outer s, or in no orbital, as between the atoms. Most metals' empty p shells aren't projected on, so their neighbours' counts and shares take in part of that weight.", "The d shell of La is wide enough to take in part of the neighbours' states, so its weight in the filled states and at the Fermi level can be too high.", "The f shell of La is empty in the free atom, so its count is mixed in from other states, and its weight in the filled states and at the Fermi level depends much on the projection."], "caution": "The crystal's structure or ground state is in some doubt; see the notes after the results.", "structure": {"cell": {"a": 14.468, "b": 3.787, "c": 7.094, "beta": 113.87}, "sites": [["La", "4i", 0.1498, 0, 0.0653], ["Ni", "4i", 0.0448, 0, 0.3803], ["Ni", "4i", 0.3143, 0, 0.5567], ["Ni", "4i", 0.4051, 0, 0.3341], ["P", "4i", 0.1873, 0, 0.6628], ["P", "4i", 0.4763, 0, 0.7865]], "relaxed_in": "r²SCAN", "starting_structure": "a calculated one from the Alexandria database"}, "values": {"filled_shells": {"La 5d": {"electrons_per_atom": 2.3, "centre_eV": -3.08, "lower_mark_eV": null, "upper_mark_eV": -0.4}, "La 4f": {"electrons_per_atom": 0.2, "centre_eV": -2.1, "lower_mark_eV": -5.7, "upper_mark_eV": -0.2}, "Ni 3d": {"electrons_per_atom": 8.9, "centre_eV": -2.23, "lower_mark_eV": -4.4, "upper_mark_eV": -0.8}, "P 3p": {"electrons_per_atom": 3.8, "centre_eV": -4.64, "lower_mark_eV": -6.6, "upper_mark_eV": -1.4}}, "states_at_the_fermi_level_per_eV_per_atom": 0.75, "mean_states_per_eV_per_atom_in_ranges_from_the_fermi_level": {"−1.5 to 0 eV": 0.94, "−0.3 to 0 eV": 0.75, "0 to 0.3 eV": 0.63, "0 to 1.5 eV": 0.43}, "shares_at_the_fermi_level_percent": {"Ni 3d": 60, "P 3p": 18, "La 5d": 13, "La 4f": 2, "the rest": 6}, "states_at_the_fermi_level_per_eV_per_atom_of_its_element": {"La 5d": 0.6, "La 4f": 0.098, "Ni 3d": 0.9, "P 3p": 0.41}}, "ground_state": {"method": "r²SCAN", "program": "our DFT code", "energy_above_hull_meV_per_atom": 67, "magnetic_order": "ferromagnetic", "kind_of_order_is_decided_in_this_method": false}, "notes_on_the_results": {"notes": ["Part of La 5d lies far down, among the s bands, which pull its lower mark down to −9.4 eV, so that isn't given as a value.", "Within 1.5 eV of the Fermi level the density of states, per eV and atom and averaged over about 0.1 eV, is highest (1.82) at the lower end of that range. Within 1.5 eV of the Fermi level it is lowest (0.33) at +0.95 eV.", "The remaining notes are on the crystal's structure and ground state.", "The magnetic order is undecided, since the lowest states are too close to rank with confidence. DFT often gives a metal weak moments that the real one lacks, so this one's may not be real."]}, "run_times": {"this_property": ["Our DFT code, r²SCAN single point with density of states (12 atoms, 600 k-points, 3,240-point k-mesh for the density of states, spin-polarised): 4.3 min on 16 vCPUs (AMD EPYC)."]}}